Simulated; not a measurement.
{"formula": "ZnGe12Si16P3", "space_group": "P1", "property": "plasma frequency and Fermi velocity", "method": {"name": "r²SCAN", "program": "The DFT code and BoltzTraP2 26.3.1", "known_error": "In our tests on 28 metals, its plasma frequencies missed the measured ones by 13% in the median and were mostly too high, most of all in the magnets Fe and FeSn, at 1.7 and 2.6 times the measured."}, "notes": ["BoltzTraP2 interpolated the bands from 450 irreducible k-points. The sums over the Fermi surface are at 300 K, without spin–orbit coupling. The plasma frequency is Drude's, unscreened. All electrons are taken to have one mean free path λ, which isn't calculated. Correlations that make electrons heavier are left out."], "structure": {"cell": {"a": 6.724, "b": 10.305, "c": 10.32, "alpha": 94.66, "beta": 108.6, "gamma": 96.38}, "sites": [["Zn", "1a", 0.0025, 0.0011, 0.001], ["Ge", "1a", 0.0326, 0.2774, 0.6685], ["Ge", "1a", 0.0615, 0.7015, 0.5637], ["Ge", "1a", 0.1136, 0.3947, 0.1203], ["Ge", "1a", 0.1662, 0.6518, 0.8029], ["Ge", "1a", 0.2216, 0.3396, 0.3557], ["Ge", "1a", 0.3605, 0.1293, 0.3768], ["Ge", "1a", 0.477, 0.084, 0.6158], ["Ge", "1a", 0.4978, 0.5124, 0.5037], ["Ge", "1a", 0.5571, 0.1971, 0.0547], ["Ge", "1a", 0.6666, 0.1469, 0.2937], ["Ge", "1a", 0.6785, 0.5747, 0.187], ["Ge", "1a", 0.8666, 0.2068, 0.9817], ["Si", "1a", 0.2461, 0.7663, 0.252], ["Si", "1a", 0.3099, 0.4471, 0.8139], ["Si", "1a", 0.3584, 0.7171, 0.4815], ["Si", "1a", 0.4113, 0.4006, 0.0425], ["Si", "1a", 0.4437, 0.8251, 0.9386], ["Si", "1a", 0.5409, 0.7831, 0.1712], ["Si", "1a", 0.6044, 0.462, 0.7371], ["Si", "1a", 0.6211, 0.8806, 0.6302], ["Si", "1a", 0.7341, 0.8359, 0.8599], ["Si", "1a", 0.7382, 0.2618, 0.7538], ["Si", "1a", 0.7926, 0.5275, 0.4219], ["Si", "1a", 0.8184, 0.9458, 0.3169], ["Si", "1a", 0.8603, 0.6341, 0.8752], ["Si", "1a", 0.9163, 0.9054, 0.5502], ["Si", "1a", 0.9251, 0.3257, 0.4349], ["Si", "1a", 0.9787, 0.5994, 0.1086], ["P", "1a", 0.1017, 0.9585, 0.2356], ["P", "1a", 0.1762, 0.0704, 0.6938], ["P", "1a", 0.3008, 0.0164, 0.9264]], "relaxed_in": "r²SCAN", "starting_structure": "a calculated one from the Open Quantum Materials Database"}, "values": {"plasma_frequency_eV": 1.55, "rms_fermi_velocity_1e5_m_per_s": 3.56, "resistivity_times_mean_free_path_1e-16_ohm_m2": 78.8, "lowest_plasma_frequency_eV": 0.92, "highest_plasma_frequency_eV": 2.28, "resistivity_times_mean_free_path_along_best_axis_1e-16_ohm_m2": 40.3, "resistivity_times_mean_free_path_along_worst_axis_1e-16_ohm_m2": 171}, "ground_state": {"method": "r²SCAN", "program": "dft", "energy_above_hull_meV_per_atom": 80, "magnetic_order": "none"}, "notes_on_the_results": {"notes": ["The plasma frequency is 2.28 eV at 2° from [1−11], 1.06 at 2° from [111] and 0.92 at 21° from a, with a root mean square of 1.55. On their own k-mesh, these sums have 0.15 states per eV and atom at the Fermi level.", "The resistivity times λ is 40.3 × 10⁻¹⁶ Ω m² along [1−11], 135 at 4° from [111] and 171 at 19° from a, with a harmonic mean of 78.8.", "The remaining notes are on the crystal's structure and ground state.", "The ground state's Fermi level lies about 0.4 eV above a gap of about 0.4 eV, with 1 electron between them for every 32 atoms."]}, "run_times": {"this_property": ["r²SCAN single point with band energies, 5 runs (32 atoms, 72 k-points): from 97 s (bands at 58 k-points) to 5.2 min (bands at 320 k-points) on 16 vCPUs (Intel Xeon), summing to 19 min.", "BoltzTraP2, band interpolation and Boltzmann transport, 3 runs (32 atoms, 4 bands): from 2 s (58 irreducible k-points) to 2 s (450 irreducible k-points) on 4 vCPUs (Intel Xeon), summing to 6 s.", "Together these used 5.1 vCPU-hours."]}}